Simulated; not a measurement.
{"formula": "Ra2LaCu2TaO8", "space_group": "P4/mmm", "property": "electric field gradients and quadrupole couplings", "method": {"name": "r²SCAN+U (U = 3 eV on Cu)", "program": "dft", "known_error": "In our tests on 74 crystals, none a known magnet or with a U, 83 quadrupole couplings lay typically 10% from the measured ones, but small ones can be far off, and in four salts with nearly degenerate d orbitals Fe's Mössbauer splittings were mostly 1.6 to 3 times too large."}, "notes": ["The gradients are for atoms at rest. Vzz is the tensor's principal value of largest size. A coupling is the size of eQVzz/h, for the isotope's tabulated quadrupole moment Q (Stone, IAEA, INDC(NDS)-0833, 2021). A site's number counts its element's sites in the structure's order.", "Spin–orbit coupling is left out, which can move the gradients at and beside Ta. In our tests it moved some heavy elements' by next to nothing, and Bi's in Bi₂Se₃ by over half.", "We haven't compared a gradient at Ra with measurement, so the known error doesn't cover it.", "The gradients are those of the magnetic state, whose order, uneven filling of the orbitals or slight distortion can give a site a gradient or an asymmetry that the structure's symmetry forbids. Where it makes a site's atoms differ, the largest is given. An NQR line leaves out the hyperfine field of that order, which would split it.", "The remaining notes are on the crystal's structure and ground state.", "Nearly all the compounds of Ra from which the hull is built are copies of like elements' compounds, so a missing competing phase is likelier than usual.", "In our tests on ten oxides and oxychlorides of divalent Cu, the gap in r²SCAN with a U missed measured ones by 0.4 eV on average, and was from 1.0 too narrow to 0.4 too wide.", "r²SCAN+U can choose the wrong magnetic order, or give one to a crystal that really has none."], "caution": "Some of these results are doubtful; see the notes after them.", "structure": {"cell": {"a": 4, "c": 12.341}, "sites": [["Ra", "2g", 0, 0, 0.3059], ["La", "1a", 0, 0, 0], ["Cu", "2h", 0.5, 0.5, 0.1421], ["Ta", "1d", 0.5, 0.5, 0.5], ["O", "2e", 0, 0.5, 0.5], ["O", "2h", 0.5, 0.5, 0.3408], ["O", "4i", 0, 0.5, 0.126]], "relaxed_in": "r²SCAN+U (U = 3 eV on Cu)", "starting_structure": "a guess, made by putting other elements into another crystal's structure, with its cell estimated from like compounds, by learned potentials and a fit to DFT's volumes"}, "values": {"sites": {"Ra": {"Vzz_1e21_V_per_m2": 6.54, "asymmetry": 0.0}, "La": {"Vzz_1e21_V_per_m2": -7.53, "asymmetry": 0.0, "isotope": "139La", "quadrupole_coupling_size_MHz": 37.5, "highest_NQR_line_MHz": 8.04}, "Cu": {"Vzz_1e21_V_per_m2": -11.4, "asymmetry": 0.0, "Vzz_axis": "along c", "isotope": "63Cu", "quadrupole_coupling_size_MHz": 60.6, "highest_NQR_line_MHz": 30.3}, "Ta": {"Vzz_1e21_V_per_m2": -22.2, "asymmetry": 0.0, "isotope": "181Ta", "quadrupole_coupling_size_MHz": 1701, "highest_NQR_line_MHz": 364}, "O1": {"Vzz_1e21_V_per_m2": 1.98, "asymmetry": 0.83, "isotope": "17O", "quadrupole_coupling_size_MHz": 1.23, "highest_NQR_line_MHz": 0.333}, "O2": {"Vzz_1e21_V_per_m2": 0.76, "asymmetry": 0.0, "isotope": "17O", "quadrupole_coupling_size_MHz": 0.47, "highest_NQR_line_MHz": 0.141}, "O3": {"Vzz_1e21_V_per_m2": 11.4, "asymmetry": 0.26, "isotope": "17O", "quadrupole_coupling_size_MHz": 7.03, "highest_NQR_line_MHz": 2.08}}}, "ground_state": {"method": "r²SCAN+U", "program": "dft", "energy_above_hull_meV_per_atom": 0, "magnetic_order": "antiferromagnetic"}, "notes_on_the_results": {"notes": ["By Löwdin's projections, Cu's d orbitals hold 9.34 electrons, and dxy + dx²−y² − (dxz + dyz)/2 − dz² is −0.55, with z along the axis of Vzz. These counts move charge from anions to cations, so they compare only between sites with like neighbours, and to about 0.03 electron. A positive imbalance makes Vzz more positive, but uneven p orbitals, which aren't counted, often outweigh it.", "Where the asymmetry is near 1, Vzz's sign and axis say little.", "The remaining notes are on the crystal's structure and ground state.", "The electrons with a U may settle in several states, and this is the lowest that a search found in this cell."]}, "run_times": {"this_property": ["r²SCAN+U single point with electric field gradients (28 atoms, 100 k-points, spin-polarised): 31 s on 16 vCPUs (Intel Xeon).", "r²SCAN+U single point (28 atoms, 100 k-points, spin-polarised): 37 s on 16 vCPUs (AMD EPYC).", "Together these used 18 vCPU-minutes."]}}